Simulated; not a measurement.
{"material": "amorphous Hf₇₁Al₂₉ oxynitride with 49% N", "nominal_atomic_percent": {"Al": 11.65, "Hf": 28.51, "N": 29.32, "O": 30.52}, "how_its_cells_were_made": "The learned potential PET-MAD-S 1.6 cooled 6 melts of about 102 atoms (starting temperature 4300 to 4500 K) at 95 to 290 K/ps, with its pressure corrected to DFT's, to 45% of their starting temperature, and then to 300 K in a few ps. VASP, in r²SCAN+rVV10 without spin, then relaxed each glass's atoms and volume at 0 K. Springs kept the hot anions from pairing. So fast a quench leaves more disorder than a real glass has, and the composition may really crystallise or unmix.", "cell": "Number 5 of 6. One cell's values scatter about the glass's.", "atoms_in_the_cell": {"Al": 12, "Hf": 29, "N": 30, "O": 31}, "structure": {"method": "A learned potential's quench, last relaxed in r²SCAN+rVV10 by our DFT code.", "cubic_cell_side_angstrom": 10.687, "positions_angstrom": {"Al": [[5.49, 10.23, 2.9], [0.32, 1.79, 4.56], [6.63, 2.64, 8.62], [1.31, 1.85, 1.66], [4.68, 1.23, 0.66], [2.96, 0.85, 4.12], [2.27, 10.57, 7.22], [0.36, 1.73, 8.1], [4.61, 6.9, 3.8], [6.36, 4.37, 3.06], [9.82, 3.66, 5.79], [2.54, 9.15, 4.11]], "Hf": [[1.88, 7.35, 9.28], [3.95, 5.2, 0.82], [9.53, 4.6, 2.74], [2.11, 10.48, 10.51], [1.7, 6.88, 2.17], [9.4, 6.74, 5.19], [4.34, 5.1, 8.42], [3.03, 3.69, 3.49], [9.68, 7.15, 10.34], [0.9, 4.59, 10.64], [3.96, 7.8, 6.85], [6.71, 5.22, 5.93], [7.34, 4.74, 0.2], [7.52, 7.49, 2.71], [3.22, 2.39, 9.34], [9.32, 4.77, 8.3], [1.53, 4.32, 7.42], [9.49, 10.01, 8.55], [10.45, 9.78, 5.48], [4.42, 8.33, 0.49], [7.69, 1.67, 3.27], [10.02, 9.78, 2.44], [8.99, 2.03, 0.2], [5.51, 10.61, 8.69], [1.63, 6.29, 5.38], [7.47, 9.55, 0.37], [4.82, 2.25, 6.43], [7.2, 9.13, 5.46], [6.91, 7.4, 8.3]], "N": [[3.26, 7.62, 4.91], [4.24, 10.32, 10.42], [3.41, 3.35, 7.47], [3.92, 6.8, 9.87], [5.42, 6.39, 7.22], [8.15, 5.55, 3.92], [0.32, 2.39, 6.35], [2.83, 1.72, 0.66], [1.72, 2.04, 3.41], [8.0, 6.03, 9.39], [7.86, 6.99, 6.49], [2.09, 4.73, 1.87], [8.07, 3.26, 9.56], [1.9, 10.47, 5.31], [8.81, 8.53, 4.14], [0.9, 6.65, 0.43], [3.73, 10.16, 3.21], [7.91, 3.27, 1.85], [2.73, 4.42, 9.81], [2.37, 4.51, 5.11], [1.93, 0.92, 8.76], [8.9, 8.34, 1.31], [0.21, 3.45, 8.86], [2.58, 6.28, 7.4], [6.17, 8.88, 1.78], [10.56, 5.27, 6.32], [5.22, 1.93, 9.64], [0.18, 6.0, 8.95], [3.85, 6.91, 2.12], [9.78, 0.47, 3.99]], "O": [[9.31, 5.44, 0.91], [6.02, 8.68, 9.71], [4.78, 3.91, 2.23], [5.5, 4.66, 10.12], [5.9, 1.05, 1.96], [9.73, 3.09, 4.1], [10.64, 2.93, 1.09], [0.31, 10.5, 7.3], [8.44, 8.52, 9.33], [6.06, 7.89, 4.24], [8.3, 4.02, 6.6], [0.29, 8.88, 9.52], [6.55, 5.83, 1.83], [6.7, 10.68, 4.2], [6.46, 1.37, 7.36], [5.35, 5.33, 4.36], [7.5, 0.25, 9.53], [0.3, 7.92, 5.82], [4.04, 0.53, 7.18], [9.96, 1.03, 9.4], [6.74, 3.06, 4.34], [2.39, 8.6, 0.48], [2.76, 8.97, 8.01], [0.23, 6.1, 3.56], [8.51, 0.41, 1.47], [8.67, 9.85, 6.68], [5.82, 9.07, 7.08], [1.03, 8.75, 3.15], [0.61, 0.23, 1.26], [4.1, 2.11, 4.59], [5.91, 3.87, 7.4]]}}, "density": {"method": "The volume that VASP's r²SCAN+rVV10 gave after the learned potential's quench.", "known_error": "It was 4% from the measured density (root mean square) in 45 oxide glasses and dense films.", "g_per_cm3": 8.73}, "thermal_conductivity": {"method": "Calculated by the harmonic theory of Allen and Feldman, in r²SCAN+rVV10 without spin, by our plane-wave PAW DFT code. That relaxed the cell's atoms again at its volume, to 0.003 eV/Å, and found its force constants by perturbation theory, at 500 eV and Γ. They were interpolated to 4×4×4 wavevectors, with the long-ranged forces of the Born charges. A mode's diffusivity sums its couplings to the others by the heat flux, and we gave that sum's delta function a Gaussian's standard deviation of 1.3 meV, which is four spacings of the lower half of the modes. The modes have Bose–Einstein statistics, and the structure is frozen at every temperature. Anharmonicity, the long free paths of sound waves, any electrons' heat and a film's interfaces are left out.", "known_error": "It usually reads low, and it failed its check on films. For about 55 bulk oxide glasses at room temperature, it gave a median 0.8 of the measured value, and 0.65 to 1.1 for eight in ten. About a quarter of those were measured as diffusivities, which we multiplied by our own heat capacities. For 19 oxide and nitride films the median was 0.8 too, but that range was 0.5 to 1.6, and it predicted the changes between one laboratory's films no better than assuming none. In–Zn and In–Ga–Zn oxides read 0.45 to 0.75, and no oxide of Hf or Zr could be checked. Other temperatures are nearly unchecked, and the cold values can be much lower still, as Si₃N₄'s was at 100 K.", "cautions": ["Some of these results are doubtful; see the notes after them."], "at_300_k_w_per_m_k": 0.817, "along_x_y_and_z_at_300_k_w_per_m_k": [0.875, 0.817, 0.759], "by_temperature_w_per_m_k": {"100 K": 0.364, "150 K": 0.518, "200 K": 0.646, "250 K": 0.744, "300 K": 0.817, "400 K": 0.911, "500 K": 0.965, "600 K": 0.998}, "notes_on_the_results": {"cautions": ["In this cell, the Bragg reflections are near or over our limit for a glass, so there may be some crystalline order."]}}, "dielectric_response": {"method": "Perturbation theory in r²SCAN+rVV10 by our DFT code, on a shifted 2×2×2 mesh, with the ions' part from the harmonic modes at Γ. One soft mode can dominate that part in a cell.", "known_error": "These weren't themselves checked against measurements. In 356 oxide cells both constants were a median 2% above those of a method in VASP, whose static constant erred by about 25% against measured oxides. That one was 1.6 to 1.8 times too high for five of nine films with much La or Zr, and only 0.4 to 0.6 of the four highest measured constants, those of Nb₂O₅, SrTa₂O₆, LaLuO₃ and a bismuth borate.", "electronic_dielectric_constant": 5.54, "static_dielectric_constant": 23.1, "mean_born_charges_e": {"Al": 2.89, "Hf": 4.75, "N": -3.06, "O": -2.6}}, "notes_on_the_results": {"remarks": ["1 of the 6 melts showed Bragg peaks at first, and ended amorphous only when cooled again, faster."]}, "run_times": ["r²SCAN+rVV10 relaxation, perturbation theory with a field and Allen–Feldman sums in our DFT code (102 atoms): 977 s on 16 vCPUs (AMD EPYC)."]}